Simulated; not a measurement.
{"formula": "Co8Ge", "space_group": "I4/mmm", "property": "surface energy and work function", "of": {"face": "(1 0 0)", "termination": "half a plane of Co2Ge, with Co at 1.21 Å beneath it as cut"}, "method": {"name": "r²SCAN on a slab", "program": "dft", "known_error": "In our r²SCAN tests on four faces of Fe and Ni, work functions were 0.25 to 1.0 eV too low, and Fe's mean surface energy matched measurement; other magnets' are untested."}, "notes": ["The slab was started in the crystal's magnetic order, and no other was tried at the face.", "The surface stress is rough: in our test on one face of a metal, it went from 0.8 to 1.9 N/m with the mesh and the thickness.", "The moments are sizes, for each element's outermost atoms, however deep those lie. Each is within a sphere whose radius is about 0.4 of its atom's shortest bond, so a change in that bond at the face changes the value by that alone.", "The cut leaves half of one plane on each side, and a face that ends in a whole plane can have very different values.", "The cut breaks 48.7 Co–Co (2.42 to 2.58 Å) and 18.7 Co–Ge (2.55 Å) bonds per nm², for the two new faces together.", "The slab is bare and stoichiometric. A learned potential (PET-OMat) chose its cut and starting positions, from which r²SCAN relaxed it. A reconstruction may have been missed, and no other thickness was tried.", "The remaining notes are on the crystal's structure and ground state.", "r²SCAN puts the magnetic metals Cr, Fe and Co too low in energy beside many of their compounds, so one that has been made can seem unstable, most of all where that element is among its competing phases.", "r²SCAN can give a metal moments that are too large, or that the real one lacks, and can choose the wrong order."], "values": {"surface_energy_J_per_m2": 2.24, "work_function_eV": 4.67, "tensile_surface_stress_averaged_over_directions_N_per_m": 2.6, "outer_atoms_move_out_from_slab_middle_A": {"Co": -0.22, "Ge": 0.0}, "moment_within_spheres_of_topmost_atoms_μB": {"Co": 1.99}, "their_moment_within_spheres_in_the_crystal_μB": {"Co": 1.89}}, "structure": {"cell": {"a": 7.517, "c": 3.553}, "sites": [["Co", "8h", 0.3284, 0.3284, 0], ["Co", "8i", 0.3391, 0, 0], ["Ge", "2a", 0, 0, 0]], "relaxed_in": "r²SCAN", "starting_structure": "a calculated one from the Alexandria database", "slab": {"atoms": 54, "thickness_A": 11.3, "surface_cell": {"a": 7.11, "b": 7.52, "gamma": 90.0}}}, "ground_state": {"method": "r²SCAN", "program": "dft", "energy_above_hull_meV_per_atom": 48, "magnetic_order": "ferromagnetic"}, "notes_on_the_results": {"notes": ["Another cut of this face gives 2.21 J/m², as the mean of its two sides."]}, "run_times": {"this_property": ["The learned potential PET-OMat, first guess at the structure, which DFT may not use (9 atoms): 7 s on 4 vCPUs (Intel Xeon).", "The learned potential PET-OMat, screening and relaxations of candidate slabs, 3 runs (at most 96 atoms): from 39 s (1 face) to 3.1 min (13 faces) on 16 vCPUs, summing to 4.5 min.", "r²SCAN relaxation in a fixed cell (45 atoms, 25 k-points, spin-polarised, cell with vacuum, 5 steps): 6 s on one H100 GPU.", "r²SCAN single point (45 atoms, 64 k-points, spin-polarised, cell with vacuum): 2.9 min on 16 vCPUs (AMD EPYC).", "r²SCAN single point, 2 runs (9 atoms, spin-polarised): 3.1 min (3,328 k-points) and 4.1 min (2,048 k-points) on 4 vCPUs.", "r²SCAN single point (18 atoms, 1,152 k-points, spin-polarised): 11 s on one H100 GPU.", "r²SCAN relaxation in a fixed cell, 3 runs (spin-polarised, cell with vacuum): from 67 s (18 atoms, 121 k-points, 4 steps) to 3.6 min (54 atoms, 30 k-points, 5 steps) on 16 vCPUs (AMD EPYC), summing to 5.9 min.", "r²SCAN single point, 4 runs (spin-polarised): from 82 s (9 atoms, 2,304 k-points) to 3.2 min (54 atoms, 64 k-points, cell with vacuum) on 16 vCPUs (AMD EPYC), summing to 8.3 min.", "Together these used 6.2 vCPU-hours and 17 s of an H100.", "These runs were for 4 cuts of its faces together."]}}